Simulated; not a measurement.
{"formula": "LiNO3", "space_group": "R-3c", "property": "Seebeck coefficient against doping and temperature", "of": {"carriers": "electrons"}, "method": {"name": "Boltzmann equation at a constant relaxation time, on r²SCAN's bands with spin–orbit coupling", "program": "The DFT code and BoltzTraP2 26.3.1", "known_error": "In our only tests with gaps over 1 eV in r²SCAN, on three oxides and TiCoSb, whose gaps reach 2.2 eV, it fell short of all 14 measured coefficients, typically by a third."}, "notes": ["BoltzTraP2 interpolated the bands from 201 k-points that symmetry leaves distinct, and misses further points near the edges by about 1 meV.", "Each mass is that of one parabolic band with as many electrons and the same conductivity or Seebeck coefficient.", "The values without an axis are for grains of all orientations side by side.", "While one sign of carrier conducts, the coefficient depends on how the relaxation time changes with energy, and not on its length. The second set of values has scattering in proportion to the density of states, which in doped crystals missed measurements by more, nearly always falling short, and sometimes had the wrong sign.", "Doping only moves the Fermi level in the static crystal's bands, which is crude at 10²¹ per cm³. Phonon drag and polarons are left out, and whether the crystal can be so doped or so heated isn't calculated.", "The remaining notes are on the crystal's structure and ground state.", "The gap in r²SCAN is typically 20 to 30% too narrow, by our tests."], "caution": "Some of these results are doubtful; see the notes after them.", "structure": {"cell": {"a": 4.676, "c": 14.959}, "sites": [["Li", "6b", 0, 0, 0], ["N", "6a", 0, 0, 0.25], ["O", "18e", 0.2675, 0, 0.25]], "relaxed_in": "r²SCAN", "starting_structure": "a calculated one from the Materials Project"}, "values": {"net_doping_per_cm3": [1e+18, 1e+19, 1e+20, 1e+21], "seebeck_coefficient_microvolt_per_K": {"300 K": [-722, -523, -326, -136], "600 K": [-792, -594, -396, -200], "900 K": [-832, -634, -435, -239]}, "seebeck_coefficient_with_scattering_by_density_of_states_microvolt_per_K": {"300 K": [-696, -498, -302, -116], "600 K": [-762, -563, -365, -170], "900 K": [-796, -598, -400, -202]}, "seebeck_coefficient_by_axis_microvolt_per_K": {"a": {"300 K": [-719, -521, -324, -134], "600 K": [-788, -589, -391, -196], "900 K": [-825, -627, -428, -232]}, "c": {"300 K": [-738, -540, -343, -151], "600 K": [-819, -620, -422, -228], "900 K": [-867, -668, -470, -274]}}, "conductivity_over_relaxation_time_1e18_per_ohm_m_s": {"300 K": [0.0066, 0.066, 0.66, 6.5], "600 K": [0.0063, 0.063, 0.63, 6.1], "900 K": [0.0057, 0.057, 0.57, 5.5]}, "conductivity_over_relaxation_time_by_axis_1e18_per_ohm_m_s": {"a": {"300 K": [0.0087, 0.087, 0.87, 8.5], "600 K": [0.0081, 0.081, 0.81, 7.8], "900 K": [0.0072, 0.072, 0.71, 6.9]}, "c": {"300 K": [0.0024, 0.024, 0.24, 2.6], "600 K": [0.0026, 0.026, 0.27, 2.7], "900 K": [0.0028, 0.028, 0.28, 2.8]}}, "fermi_level_above_the_conduction_band_bottom_eV": {"300 K": [-0.16, -0.1, -0.04, 0.04], "600 K": [-0.36, -0.24, -0.12, 0.01], "900 K": [-0.59, -0.41, -0.23, -0.04]}, "conductivity_mass_in_electron_masses": {"300 K": [4.3, 4.3, 4.3, 4.3], "600 K": [4.5, 4.5, 4.5, 4.6], "900 K": [4.9, 4.9, 5.0, 5.1]}, "seebeck_mass_in_electron_masses": {"300 K": [5.9, 5.9, 5.8, 5.3], "600 K": [5.0, 5.0, 5.0, 4.8], "900 K": [4.6, 4.6, 4.6, 4.4]}, "highest_power_factor_over_relaxation_time_1e10_W_per_m_K2_s": {"300 K": 12, "600 K": 25, "900 K": 32}, "doping_at_that_power_factor_per_cm3": {"300 K": 8e+20, "600 K": 1e+21, "900 K": 1e+21}, "seebeck_coefficient_at_that_power_factor_microvolt_per_K": {"300 K": -156, "600 K": -200, "900 K": -239}, "gap_of_these_bands_eV": 3.67}, "ground_state": {"method": "r²SCAN", "program": "dft", "energy_above_hull_meV_per_atom": 0, "magnetic_order": "none"}, "notes_on_the_results": {"notes": ["The bands have a gap of 3.67 eV, against a gap of 3.67 eV without spin–orbit coupling.", "Within 0.3 eV of their bottom, the conduction bands have minima at Γ (one valley).", "The highest power factor is sought among the dopings of 10¹⁷ to 10²¹ per cm³ that give the coefficient the carriers' own sign, and leave the Fermi level within 0.5 eV of the gap. At 600 and 900 K it is still rising at one of those limits."]}, "run_times": {"this_property": ["r²SCAN+SOC single point with band energies, 2 runs (10 atoms, 108 k-points): 6 s (bands at 55 k-points) and 12 s (bands at 183 k-points) on 16 vCPUs (AMD EPYC).", "r²SCAN+SOC single point with band energies (10 atoms, 108 k-points, bands at 3 k-points): 6 s on 4 vCPUs (AMD EPYC).", "BoltzTraP2, band interpolation and Boltzmann transport (10 atoms, 6 bands, 201 irreducible k-points): 7 s on 4 vCPUs (Intel Xeon).", "BoltzTraP2, band interpolation and search for valleys (10 atoms, 6 bands, 201 irreducible k-points): 4 s on 4 vCPUs (Intel Xeon).", "Together these used 5.9 vCPU-minutes."]}}